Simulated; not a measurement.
{"formula": "Ba6Ag5Zn", "space_group": "Cmmm", "property": "electric field gradients and quadrupole couplings", "method": {"name": "r²SCAN", "program": "dft", "known_error": "In our tests on 74 crystals, 83 quadrupole couplings of various elements lay typically 10% from the measured ones, and within 25% four times in five, though small ones can be far off."}, "notes": ["The gradients are for atoms at rest. Vzz is the tensor's principal value of largest size. A coupling is the size of eQVzz/h, for the isotope's tabulated quadrupole moment Q (Stone, IAEA, INDC(NDS)-0833, 2021). A site's number counts its element's sites in the structure's order."], "caution": "Some of these results are doubtful; see the notes after them.", "structure": {"cell": {"a": 5.779, "b": 17.321, "c": 8.162}, "sites": [["Ba", "4k", 0, 0, 0.2522], ["Ba", "8n", 0, 0.3341, 0.2521], ["Ag", "2b", 0.5, 0, 0], ["Ag", "4i", 0, 0.1681, 0], ["Ag", "4j", 0, 0.1644, 0.5], ["Zn", "2c", 0.5, 0, 0.5]], "relaxed_in": "r²SCAN", "starting_structure": "a calculated one from the Alexandria database"}, "values": {"sites": {"Ba1": {"Vzz_1e21_V_per_m2": 0.73, "asymmetry": 0.8, "isotope": "137Ba", "quadrupole_coupling_size_MHz": 4.15, "highest_NQR_line_MHz": 2.29}, "Ba2": {"Vzz_1e21_V_per_m2": -0.52, "asymmetry": 0.28, "isotope": "137Ba", "quadrupole_coupling_size_MHz": 2.95, "highest_NQR_line_MHz": 1.5}, "Ag1": {"Vzz_1e21_V_per_m2": -2.88, "asymmetry": 0.45}, "Ag2": {"Vzz_1e21_V_per_m2": -0.65, "asymmetry": 0.9}, "Ag3": {"Vzz_1e21_V_per_m2": 1.17, "asymmetry": 0.2}, "Zn": {"Vzz_1e21_V_per_m2": 0.88, "asymmetry": 0.09, "Vzz_axis": "along c", "isotope": "67Zn", "quadrupole_coupling_size_MHz": 2.59, "highest_NQR_line_MHz": 0.775}}}, "ground_state": {"method": "r²SCAN", "program": "dft", "energy_above_hull_meV_per_atom": 42, "magnetic_order": "none"}, "notes_on_the_results": {"notes": ["At Zn, a coarser mesh of k-points changes the gradient by 7%.", "At Ba1, Ba2, Ag1, Ag2 and Ag3, a coarser mesh of k-points may change the gradient by up to a quarter, or by 0.04 × 10²¹ V/m² where it is small.", "Where the asymmetry is near 1, Vzz's sign and axis say little."]}, "run_times": {"this_property": ["r²SCAN single point with electric field gradients, 2 runs (12 atoms): 16 s (216 k-points) and 29 s (480 k-points) on 16 vCPUs (AMD EPYC)."]}}